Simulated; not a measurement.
{"material": "amorphous SiO₂/largely crystalline HfO₂ with an oxide layer of 75% Nd and 25% Sr", "family": "dipole layers between amorphous silica and largely crystalline hafnia", "design": {"dopant": "Nd", "codopant": "Sr", "share": 25}, "added_cations_1e14_per_cm2": {"Nd": 5.44, "Sr": 1.81}, "method": "Learned potentials made this structure. NEP89 quenched the two films, and PET-MAD relaxed them, and then, with every mass set to 25 u, melted the middle of the stack at 5000 K, held it at 3200 K for 4.5 ps, cooled it to 1400 K in 9 ps and then to 100 K, and relaxed it. r²SCAN in our DFT code at 500 eV (PAW, Γ point, dipole correction) then relaxed it for up to 12 steps, towards 0.12 eV/Å. Atoms tagged 0 stayed where the potentials put them, and those tagged 2 moved as one body. The undoped stacks' and crystalline oxides' values were calculated beforehand in our DFT code, with the same PAW files. A threshold shift is the vacuum step of a blank, which is the same stack with a layer of HfO₂, less this stack's. The learned potential is poor for open 4f shells, so it melted La in place of Nd, and only the DFT relaxation tells the two apart. There Nd is trivalent, with its 4f electrons held in the core, so their levels are left out of the gap.", "check_against_measurements": "This method missed its check: for six elements, differences between mean shifts were 0.32 V off, where 0.25 was allowed and predicting no change gives 0.44. That supports a large change's direction, and not its size. The other quantities are unchecked. No measured shift was compared for Nd. Measured with Sr alone, in other stacks: the most negative of five caps of unknown dose (Kirsch et al., Applied Physics Letters, 2008), whose shifts were 0.25 to 0.6 V in size (Sivasubramani et al., VLSI Symposium 2007).", "limits": "There is no silicon channel, gate metal or fixed charge, and the layer was put at the interface by hand. The potentials have no explicit long-range electrostatics. PET-MAD's energies favour large dipoles more than r²SCAN's do, so it probably exaggerates differences between layers. The slab's free faces can set its gap. The melt's height is fixed by an assumed volume for each oxide, which the added thickness mostly repeats.", "note": "This is one small glass. Its step scatters from glass to glass by 0.6 to 1.2 V, depending on the layer, so only the mean of many is a prediction. A state's shares are as our DFT code divides it among the atoms, and another division would give other shares.", "caution": "Some of these results are doubtful; see the notes after them.", "zero_of_the_shifts": "The blank only adds HfO₂ to HfO₂, which should shift nothing, yet its vacuum step lies 0.26 ± 0.05 V from that of the stack with no layer, for an unknown cause. So the zero of these shifts is unsure by about that much, and those from the blank were mostly more negative than the measured ones.", "threshold_shift_of_all_cells_V": {"mean": -0.916, "standard_error": 0.079, "cells": 127, "mean_from_the_stack_with_no_layer": -0.652}, "r2SCAN": {"vacuum_step_hafnia_less_silica_eV": -0.991, "slab_gap_eV": 4.472, "highest_filled_state_shares": {"O": 0.95, "Si": 0.0, "Hf": 0.04, "Nd": 0.0, "Sr": 0.0}, "lowest_empty_state_shares": {"O": 0.4, "Si": 0.0, "Hf": 0.58, "Nd": 0.01, "Sr": 0.0}, "threshold_shift_V": 0.444, "largest_force_left_eV_per_angstrom": 0.194, "dopants": {"Nd": {"effective_coordination_number": 5.42, "oxygen_bond_angstrom": 2.371, "share_of_its_oxygens_on_Si": 0.5, "share_of_its_oxygens_on_Hf": 0.68}, "Sr": {"effective_coordination_number": 5.92, "oxygen_bond_angstrom": 2.555, "share_of_its_oxygens_on_Si": 0.42, "share_of_its_oxygens_on_Hf": 0.75}}, "Si_O_Si_bridges": 39, "oxygens_on_one_Si": 18, "O_O_bonds": 0}, "structure_from_the_learned_potentials": {"cell_angstrom": [10.5, 10.5, 29.0], "elements": "O O Si Si O O O O O Si O O O Si Si Si O O Si O Si O O Si O Si O Si O O O O O O O Si Si O Si O Si Si Si O O O Si Si O Si O O O O Si O O Si O O O O O O Si O O O O O Si O Hf O O O O Hf Hf Hf O O O O O Hf O Hf O Hf O O O O Hf Hf O O Hf O O O Hf Hf Hf O O O O Hf O O Hf O O Hf Hf O O O O O O O O Hf O Hf O O O O Hf O O O Hf Hf O Hf O O Hf O O Nd O O O Sr O Sr Nd O O Nd O O Nd O Nd Nd O", "tags": "0101110001010011111010110011101101100000001000010100000110111011010100112212122211112121211122221212111212221122211211221221111211121221222112121111111111111111111", "positions_angstrom": [[4.548, 9.423, 6.076], [9.844, 3.487, 9.142], [1.286, 8.733, 8.685], [0.396, 2.322, 9.597], [5.882, 2.78, 15.748], [3.911, 10.463, 9.887], [8.358, 1.677, 8.246], [8.595, 7.397, 7.54], [8.01, 4.345, 7.351], [4.535, 6.306, 10.068], [7.079, 8.586, 5.586], [2.713, 3.586, 12.708], [4.397, 6.359, 8.463], [4.321, 5.8, 6.966], [10.416, 8.473, 15.257], [4.364, 9.411, 11.107], [9.128, 9.009, 9.679], [6.042, 5.801, 10.35], [7.31, 3.783, 13.031], [0.946, 1.65, 8.228], [9.337, 7.513, 9.005], [2.76, 8.645, 7.998], [5.982, 1.421, 9.489], [7.118, 1.881, 15.196], [8.089, 6.135, 5.36], [7.242, 4.876, 6.007], [9.145, 7.767, 14.558], [4.353, 1.466, 9.474], [5.8, 9.831, 11.694], [6.336, 0.711, 5.104], [4.26, 7.816, 10.649], [3.475, 5.155, 10.62], [6.229, 2.314, 7.144], [7.683, 4.56, 17.737], [7.386, 6.863, 12.314], [0.662, 1.818, 6.617], [0.393, 9.435, 6.01], [3.767, 2.085, 8.078], [6.037, 2.273, 5.546], [2.039, 2.406, 6.042], [8.977, 3.139, 7.815], [6.831, 1.205, 8.144], [5.582, 6.938, 17.086], [0.237, 0.528, 5.711], [6.647, 10.227, 7.523], [4.456, 2.57, 5.405], [3.451, 2.866, 6.661], [10.106, 9.964, 10.655], [1.895, 8.942, 5.568], [2.918, 3.704, 11.118], [9.952, 2.892, 6.532], [6.951, 3.549, 5.034], [3.434, 4.455, 6.943], [9.718, 8.455, 5.417], [8.378, 7.651, 5.952], [6.699, 0.294, 15.365], [3.972, 2.499, 10.692], [3.227, 8.516, 6.424], [10.228, 1.141, 10.493], [1.468, 3.192, 10.488], [3.298, 9.729, 12.321], [3.613, 6.975, 6.096], [3.033, 6.818, 13.576], [7.43, 1.727, 18.606], [6.135, 9.835, 6.026], [8.648, 6.389, 9.974], [0.512, 7.299, 8.862], [9.514, 9.762, 12.115], [0.296, 9.447, 7.623], [5.799, 5.492, 6.4], [7.512, 5.882, 11.055], [1.122, 9.497, 10.119], [1.473, 0.147, 22.436], [5.308, 8.901, 21.957], [5.689, 6.05, 18.423], [0.105, 0.151, 23.909], [6.618, 7.245, 20.362], [9.31, 1.896, 23.536], [1.472, 7.147, 22.435], [9.31, 8.895, 23.539], [1.133, 7.078, 20.249], [3.743, 1.036, 15.484], [0.576, 4.969, 14.832], [7.881, 4.315, 11.566], [5.353, 7.15, 23.915], [7.314, 5.436, 19.5], [8.165, 0.146, 23.964], [0.3, 5.27, 19.502], [2.585, 1.897, 22.152], [8.824, 2.948, 17.875], [10.157, 1.295, 18.127], [4.05, 6.81, 16.583], [0.106, 7.15, 23.909], [8.165, 3.647, 23.963], [4.057, 8.895, 23.54], [6.722, 7.147, 22.441], [6.52, 6.505, 15.857], [0.058, 5.403, 21.952], [4.868, 9.976, 16.155], [7.833, 1.897, 22.152], [1.222, 0.213, 20.338], [10.274, 4.415, 17.447], [5.813, 1.908, 19.683], [1.473, 3.647, 22.435], [5.384, 8.657, 19.791], [8.164, 7.146, 23.966], [5.353, 0.149, 23.913], [7.834, 5.398, 22.152], [8.986, 9.158, 19.306], [2.343, 7.591, 17.544], [7.836, 8.896, 22.153], [5.354, 3.649, 23.915], [4.057, 5.396, 23.541], [2.088, 2.39, 17.782], [5.736, 4.073, 13.075], [4.058, 1.896, 23.542], [4.21, 2.49, 16.951], [3.678, 7.915, 19.203], [0.058, 8.901, 21.952], [5.307, 5.402, 21.958], [0.616, 7.385, 16.272], [0.105, 3.648, 23.907], [2.912, 3.648, 23.963], [4.98, 0.733, 17.88], [1.666, 3.79, 20.296], [0.8, 2.053, 19.617], [6.684, 3.69, 20.345], [6.722, 0.146, 22.441], [1.877, 5.633, 18.085], [9.726, 3.396, 19.696], [9.104, 6.233, 19.341], [2.913, 0.146, 23.964], [0.288, 8.924, 19.858], [0.058, 1.902, 21.95], [2.586, 8.897, 22.149], [7.298, 2.134, 13.528], [9.309, 5.397, 23.537], [6.721, 3.647, 22.441], [5.306, 1.902, 21.957], [1.461, 4.086, 16.395], [6.185, 10.47, 20.247], [2.912, 7.147, 23.962], [3.009, 8.654, 13.981], [2.585, 5.397, 22.151], [1.302, 9.166, 18.184], [0.274, 3.417, 13.363], [3.009, 9.105, 16.191], [3.433, 4.094, 15.973], [5.001, 8.883, 14.483], [3.738, 5.234, 19.819], [9.792, 9.736, 16.095], [4.573, 1.696, 13.101], [8.872, 5.79, 15.802], [8.443, 4.336, 14.054], [8.489, 2.12, 16.006], [4.58, 5.511, 14.446], [1.072, 9.187, 14.361], [0.993, 2.46, 15.218], [7.532, 8.985, 13.057], [4.554, 3.165, 18.8], [1.304, 0.462, 16.416], [8.14, 10.182, 17.613], [5.907, 8.552, 17.582]]}, "structure_after_r2SCAN": {"cell_angstrom": [10.5, 10.5, 29.0], "elements": "O O Si Si O O O O O Si O O O Si Si Si O O Si O Si O O Si O Si O Si O O O O O O O Si Si O Si O Si Si Si O O O Si Si O Si O O O O Si O O Si O O O O O O Si O O O O O Si O Hf O O O O Hf Hf Hf O O O O O Hf O Hf O Hf O O O O Hf Hf O O Hf O O O Hf Hf Hf O O O O Hf O O Hf O O Hf Hf O O O O O O O O Hf O Hf O O O O Hf O O O Hf Hf O Hf O O Hf O O Nd O O O Sr O Sr Nd O O Nd O O Nd O Nd Nd O", "tags": "0101110001010011111010110011101101100000001000010100000110111011010100112212122211112121211122221212111212221122211211221221111211121221222112121111111111111111111", "positions_angstrom": [[4.548, 9.423, 6.076], [9.846, 3.505, 9.126], [1.286, 8.733, 8.685], [0.394, 2.346, 9.579], [6.597, 2.537, 15.526], [4.13, 10.391, 9.769], [8.358, 1.677, 8.246], [8.595, 7.397, 7.54], [8.01, 4.345, 7.351], [4.57, 6.279, 10.054], [7.079, 8.586, 5.586], [2.753, 3.486, 12.606], [4.397, 6.359, 8.463], [4.321, 5.8, 6.966], [11.021, 8.428, 14.989], [4.745, 9.361, 10.944], [9.183, 9.068, 9.674], [6.068, 5.738, 10.331], [7.721, 3.691, 12.845], [0.946, 1.65, 8.228], [9.343, 7.564, 9.004], [2.76, 8.645, 7.998], [6.033, 1.506, 9.496], [7.812, 1.716, 14.864], [8.089, 6.135, 5.36], [7.242, 4.876, 6.007], [9.734, 7.737, 14.298], [4.407, 1.45, 9.439], [6.297, 9.484, 11.296], [6.336, 0.711, 5.104], [4.318, 7.79, 10.604], [3.499, 5.129, 10.574], [6.229, 2.314, 7.144], [8.482, 4.498, 17.356], [7.33, 6.605, 12.43], [0.662, 1.818, 6.617], [0.393, 9.435, 6.01], [3.767, 2.085, 8.078], [6.037, 2.273, 5.546], [2.039, 2.406, 6.042], [8.977, 3.139, 7.815], [6.831, 1.205, 8.144], [6.371, 6.906, 16.802], [0.237, 0.528, 5.711], [6.647, 10.227, 7.523], [4.456, 2.57, 5.405], [3.451, 2.866, 6.661], [10.179, 10.0, 10.646], [1.895, 8.942, 5.568], [2.936, 3.683, 11.036], [9.952, 2.892, 6.532], [6.951, 3.549, 5.034], [3.434, 4.455, 6.943], [9.718, 8.455, 5.417], [8.378, 7.651, 5.952], [7.437, 0.107, 15.045], [3.97, 2.46, 10.638], [3.227, 8.516, 6.424], [10.262, 1.177, 10.506], [1.474, 3.219, 10.433], [3.894, 9.863, 12.263], [3.613, 6.975, 6.096], [3.659, 6.779, 13.413], [8.192, 1.709, 18.194], [6.135, 9.835, 6.026], [8.629, 6.516, 10.023], [0.512, 7.299, 8.862], [9.712, 9.762, 12.134], [0.296, 9.447, 7.623], [5.799, 5.492, 6.4], [7.539, 5.82, 11.026], [1.183, 9.537, 10.095], [2.257, 0.064, 22.054], [6.092, 8.818, 21.575], [6.492, 5.956, 18.084], [0.889, 0.068, 23.527], [7.408, 7.17, 19.989], [10.094, 1.814, 23.155], [2.256, 7.064, 22.053], [10.094, 8.812, 23.157], [1.936, 6.991, 19.825], [4.364, 0.909, 15.282], [1.061, 4.813, 14.479], [8.062, 4.274, 11.344], [6.137, 7.067, 23.533], [8.13, 5.351, 19.136], [8.949, 0.064, 23.583], [1.097, 5.162, 19.075], [3.369, 1.814, 21.771], [9.624, 2.874, 17.442], [10.88, 1.188, 17.782], [4.842, 6.756, 16.291], [0.89, 7.067, 23.528], [8.949, 3.564, 23.582], [4.841, 8.813, 23.158], [7.506, 7.064, 22.059], [7.321, 6.528, 15.568], [0.842, 5.32, 21.57], [5.571, 9.915, 15.905], [8.617, 1.814, 21.771], [1.968, 0.115, 19.966], [11.063, 4.35, 17.065], [6.598, 1.839, 19.313], [2.256, 3.564, 22.054], [6.176, 8.599, 19.454], [8.948, 7.063, 23.584], [6.137, 0.066, 23.532], [8.618, 5.315, 21.77], [9.71, 9.038, 18.942], [3.081, 7.496, 17.25], [8.62, 8.813, 21.771], [6.138, 3.566, 23.534], [4.841, 5.314, 23.16], [2.836, 2.265, 17.466], [6.143, 3.908, 13.041], [4.842, 1.813, 23.16], [4.872, 2.437, 16.665], [4.477, 7.852, 18.828], [0.842, 8.818, 21.571], [6.091, 5.319, 21.576], [1.262, 7.293, 15.945], [0.889, 3.565, 23.526], [3.696, 3.565, 23.582], [5.734, 0.637, 17.589], [2.432, 3.705, 19.922], [1.564, 1.959, 19.242], [7.478, 3.612, 19.969], [7.506, 0.063, 22.06], [2.676, 5.522, 17.678], [10.489, 3.32, 19.286], [9.911, 6.155, 18.972], [3.697, 0.064, 23.582], [1.004, 8.82, 19.49], [0.842, 1.819, 21.569], [3.37, 8.814, 21.767], [7.925, 2.055, 13.223], [10.093, 5.314, 23.156], [7.505, 3.564, 22.059], [6.09, 1.819, 21.576], [2.19, 4.024, 15.896], [7.03, 10.401, 19.871], [3.696, 7.064, 23.581], [3.616, 8.611, 13.793], [3.369, 5.314, 21.769], [2.043, 9.08, 17.846], [0.486, 3.082, 13.262], [3.711, 9.015, 15.916], [4.188, 3.971, 15.51], [5.676, 8.727, 14.244], [4.532, 5.172, 19.458], [10.461, 9.671, 15.884], [4.654, 1.968, 13.105], [9.635, 5.743, 15.502], [8.878, 4.324, 13.798], [9.249, 2.005, 15.562], [5.481, 5.781, 14.138], [1.689, 9.186, 14.131], [1.653, 2.306, 14.978], [7.791, 8.822, 12.958], [5.299, 3.093, 18.486], [1.998, 0.331, 16.166], [8.828, 10.16, 17.333], [6.706, 8.51, 17.281]]}, "notes_on_the_results": {"known_limit": "Where our DFT code holds a lanthanide's 4f shell in the core, it uses pslibrary's PAW files with an added f projector. That projector was set by agreement with VASP, so a repeat in VASP isn't wholly independent. "}, "run_times": ["melt and quench of 2 cells with the learned potential PET-MAD, 64 runs (163 atoms): 2,033 to 6,012 s each on 4 vCPUs (AMD EPYC, Intel Xeon).", "r²SCAN relaxation in our DFT code, 127 runs (163 atoms): 137 to 803 s each on 16 vCPUs (AMD EPYC, Intel Xeon).", "HSE06 single point in our DFT code, 4 runs (163 atoms): 498 to 912 s each on 16 vCPUs (AMD EPYC, Intel Xeon)."]}